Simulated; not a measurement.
{"molecule": "Sb(OMe)", "what": "The cross section and rate for the ionisation of methoxoantimony by electrons, with its polarisability, in the gas", "formula": "CH3OSb", "ligands": {"OMe": "methoxo"}, "about": "Each species is calculated as one molecule in vacuum, in its lowest form found. Molecules are chosen to fill series, and some have never been made.", "series": ["The ions of M(OMe), in the gas", "The ions of SbX, in the gas", "The ions of Sb(OMe)ₙ, in the gas"], "method": {"structure": "The lowest form found of the neutral, a triplet, from starts that the learned potential OrbMol-v2 proposed. It was relaxed in ωB97X-D3(BJ), in PySCF.", "cross_section": "The binary-encounter-Bethe (BEB) model of Kim and Rudd (Phys. Rev. A 50, 3954), a formula with no fitted constant, on the binding and kinetic energies of Hartree–Fock orbitals from PySCF 2.15.1. Those are in def2-TZVP. The level with the largest share (94%) of the orbital that ωB97X-D3(BJ)'s ion lacks is moved to ωB97M-V's vertical ionisation energy, as is any that lies above that, and the others keep Hartree–Fock's energies, which are often too deep. The rates depend strongly on those levels, so they're rougher than the peak. It's the total over all the ions that a collision gives, but leaves out excitation followed by autoionisation. Orbitals of like energies are listed together. Atoms beyond Ne have that basis uncontracted, and SBKJC core potentials, after Huo and Kim (Chem. Phys. Lett. 319, 576). Ionisation from those cores is left out.", "on_G₀W₀'s_levels": "The same sum, on ωB97X-D3(BJ)'s orbitals in that basis, with their binding energies from PySCF's G₀W₀ (density-fitted, by analytic continuation), and with no level moved. Each estimates a band of the photoelectron spectrum, without spin–orbit coupling, though beyond about 20 eV a real band often breaks up into satellites. Levels that DFT puts deeper than 40 eV only keep DFT's energies, and are marked so. A level's make-up is Löwdin's, in the free atoms' orbitals. Each spin has levels of its own, which only roughly stand for the ion's multiplets.", "dipole_and_polarisability": "ωB97M-V without its VV10 term, in PySCF, with all electrons in x2c-TZVPPall and diffuse functions. The polarisability is the electronic part alone, from the dipole in small static fields."}, "checks_against_measurements": ["On 13 measured peak cross sections of main-group molecules (etchants, CO2 and halides of Si, Ga, Ge and Sn), BEB on Hartree–Fock's levels is off by a mean of 1.54 Å² (20.6%), and it misses the limits that were set beforehand (20% in values, 50% in their differences, and 85% of those with the right sign). Its mean signed error is -9.8%, and its largest is 3.71 Å². Its differences between related molecules are 38% off, and 10 of the 11 that are clearly not zero have the right sign. On those 13, BEB on G₀W₀'s levels is off by 22.7%, and misses the limits too. On 7 more (alcohols, oxides of nitrogen and C2H2), which are too few to judge, the two are off by 12.5% and 20.6%, or 16.1% and 19.5% with a rough value for SiMe4.", "The rates, and the cross sections away from the peak, aren't checked.", "On 240 measured photoelectron bands up to 20 eV, of 50 small closed-shell molecules with no metal (matched in order), G₀W₀ is off by a mean of 0.24 eV (1.6%) and at most 1.0 eV, which passes the limit of 3% that was set beforehand. On 58 measured first bands of closed shells, many with heavy atoms, G₀W₀ is off by a mean of 0.15 eV (1.3%) and at most 0.5 eV, which passes the limit of 3% that was set beforehand. Radicals' aren't checked.", "On 16 measured polarisabilities (of hydrides, halides, three metallocenes and OsO4), ωB97M-V is off by a mean of 0.31 Å³ (3.6%), which passes the limit of 6% that was set beforehand, as do its trends. It had no case like this one, so this counts as unchecked."], "vertical_ionisation_energy_eV": {"ωB97M-V": 7.87, "PBE0-D3(BJ)": 7.91, "r²SCAN-D4": 7.92, "B2GP-PLYP-D3(BJ)": 7.79, "CCSD(T)": 7.85}, "Hartree–Fock_orbitals_[binding_eV,kinetic_eV,electrons]": [[8.5, 16.6, 1, "moved to the ionisation energy"], [8.8, 13.4, 1], [11.4, 36.5, 1], [11.8, 50.8, 1], [12.2, 45.0, 1], [12.6, 46.6, 1], [13.8, 31.0, 1], [15.4, 38.0, 1], [16.2, 38.8, 1], [16.6, 34.0, 2], [16.9, 35.5, 1], [18.1, 33.8, 1], [20.0, 22.7, 1], [24.8, 40.5, 2], [35.9, 68.6, 2], [306.7, 436.0, 2], [558.9, 794.5, 2]], "BEB_cross_section_Å²": {"8 eV": 0.0207, "10 eV": 0.542, "12 eV": 1.16, "15 eV": 2.28, "20 eV": 4.13, "30 eV": 6.72, "50 eV": 8.58, "70 eV": 8.83, "100 eV": 8.42, "200 eV": 6.53, "500 eV": 3.77, "1000 eV": 2.27}, "its_peak": {"eV": 67, "Å²": 8.84}, "BEB_rate_coefficient_for_Maxwellian_electrons_m³_per_s": {"kT = 2 eV": {"value": 6.1e-16, "with_the_methods'_highest_and_lowest_ionisation_energies": [6e-16, 6.3e-16]}, "kT = 3 eV": {"value": 3.5e-15, "with_the_methods'_highest_and_lowest_ionisation_energies": [3.4e-15, 3.6e-15]}, "kT = 5 eV": {"value": 1.7e-14, "with_the_methods'_highest_and_lowest_ionisation_energies": [1.7e-14, 1.7e-14]}, "kT = 10 eV": {"value": 7.3e-14, "with_the_methods'_highest_and_lowest_ionisation_energies": [7.2e-14, 7.3e-14]}}, "on_G₀W₀'s_levels": {"G₀W₀_levels_[binding_eV,kinetic_eV,electrons,make-up]": [[8.0, 19.9, 1, "83% Sb 5p"], [8.4, 14.7, 1, "93% Sb 5p"], [10.6, 51.2, 1, "69% O 2p"], [10.8, 45.9, 1, "56% O 2p"], [11.2, 47.4, 2, "57% O 2p"], [13.4, 32.6, 1, "39% Sb 5s, 25% O 2p"], [14.4, 40.8, 1, "38% O 2p, 20% Sb 5s"], [15.3, 34.3, 2, "44% C 2p, 24% O 2p"], [15.5, 32.1, 2, "48% C 2p, 25% H 1s"], [17.0, 30.5, 1, "36% Sb 5s, 33% O 2p"], [17.8, 23.3, 1, "58% Sb 5s"], [22.2, 41.5, 2, "36% C 2s, 30% H 1s"], [30.4, 68.6, 2, "66% O 2s"], [280.7, 435.6, 2, "99% C 1s", "DFT's"], [522.8, 793.9, 2, "100% O 1s", "DFT's"]], "BEB_cross_section_Å²": {"10 eV": 0.535, "12 eV": 1.27, "15 eV": 2.49, "20 eV": 4.64, "30 eV": 7.44, "50 eV": 9.44, "70 eV": 9.68, "100 eV": 9.21, "200 eV": 7.11, "500 eV": 4.1, "1000 eV": 2.46}, "its_peak": {"eV": 66, "Å²": 9.69}, "BEB_rate_coefficient_for_Maxwellian_electrons_m³_per_s": {"kT = 2 eV": 6.4e-16, "kT = 3 eV": 3.8e-15, "kT = 5 eV": 1.9e-14, "kT = 10 eV": 8e-14}, "agreement": "Its first level, at 8.04 eV, is 1% above ωB97M-V's vertical ionisation energy without its spin–orbit shift. Its peak is 10% above that on Hartree–Fock's levels, and its rate at kT = 3 eV is 8% above theirs."}, "in_ωB97M-V": {"dipole_moment_D": 1.18, "mean_polarisability_Å³": 9.2}, "atoms_in_ωB97X-D3(BJ)_Å": "Sb 0.000 0.000 0.000; C 0.013 1.878 -2.273; O -0.263 0.554 -1.856; H -0.210 1.947 -3.341; H -0.608 2.609 -1.741; H 1.068 2.140 -2.121", "run_times": ["ωB97X-D3(BJ) relaxations of a neutral species, with its vibrations, and its single points in four functionals and with spin–orbit coupling, and its ions at that structure, its Hartree–Fock orbitals and its dipole in small fields, in PySCF (6 atoms): 299 s on 4 vCPUs (AMD EPYC).", "ωB97X-D3(BJ) single points of a neutral and its cation, with the neutral's Hartree–Fock orbitals and G0W0 levels, in PySCF (6 atoms): 31 s on 4 vCPUs (AMD EPYC)."]}